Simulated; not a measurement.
{"formula": "Mg6FeO8", "space_group": "Fm-3m", "property": "effective masses", "method": {"name": "r²SCAN+U without spin–orbit coupling or phonons, as the bare bands' conductivity masses, averaged over each edge's carriers at 300 K", "program": "The DFT code and BoltzTraP2 26.3.1"}, "notes": ["The distance to the next band is the least at one k-point, among the states within 0.1 eV of the edge.", "The masses are averaged over magnetic domains.", "The moments are held in their order, which a real crystal may have lost at 300 K. Another order, even of nearly the same energy, can halve or double a heavy mass.", "These masses can depend strongly on the U, and with the same U two codes differed by a quarter in one of our tests. Real carriers in such a crystal may hop as small polarons, which are left out.", "The remaining notes are on the crystal's structure and ground state.", "In our tests on oxides, the gap in r²SCAN with a U missed measured ones by 0.5 eV on average, and was about as often too wide as too narrow.", "r²SCAN+U can choose the wrong magnetic order, or give one to a crystal that really has none."], "caution": "Some of these results are doubtful; see the notes after them.", "structure": {"cell": {"a": 8.35}, "sites": [["Mg", "24d", 0, 0.25, 0.25], ["Fe", "4a", 0, 0, 0], ["O", "8c", 0.25, 0.25, 0.25], ["O", "24e", 0.2282, 0, 0]], "relaxed_in": "r²SCAN+U (U = 2.5 eV on Fe)", "starting_structure": "a calculated one, made by putting other elements into a structure from the Materials Project or the Crystallography Open Database and relaxing it with the learned potential PET-OMat"}, "values": {"electron_mass_mₑ": 1.3, "electron_density_of_states_mass_mₑ": 1.3, "effective_density_of_conduction_states_at_300_K_per_cm3": 3.8e+19, "distance_to_the_next_conduction_band_of_its_spin_eV": 0.22, "hole_mass_mₑ": 44, "hole_density_of_states_mass_mₑ": 21, "effective_density_of_valence_states_at_300_K_per_cm3": 2.4e+21, "distance_to_the_next_valence_band_of_its_spin_eV": 0.58}, "ground_state": {"method": "r²SCAN+U", "program": "dft", "energy_above_hull_meV_per_atom": 19, "magnetic_order": "antiferromagnetic"}, "notes_on_the_results": {"notes": ["The magnetic cell is twice as large as the crystal's primitive cell. That folds the bands, so the next band can be the same one, brought from another wavevector."], "on_the_method": {"known_error": "We have no test on magnets or on bands as narrow as its holes', whose masses depend strongly on the functional and the U, and whose real carriers often hop as small polarons."}}, "run_times": {"this_property": ["r²SCAN+U single point with band energies, 6 runs (30 atoms, 192 k-points, spin-polarised): from 27 s (bands at 1 k-point) to 2.1 min (bands at 320 k-points) on 16 vCPUs (AMD EPYC), summing to 7.3 min.", "BoltzTraP2, band interpolation and Boltzmann transport (30 atoms, 6 bands, 454 irreducible k-points): 5 s on 4 vCPUs (Intel Xeon).", "Together these used 2.0 vCPU-hours."]}}